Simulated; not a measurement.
{"formula": "AgSeH", "space_group": "Ama2", "property": "spin–orbit splittings at the band edges", "method": {"name": "r²SCAN with spin–orbit coupling", "program": "dft", "known_error": "In our tests on 11 semiconductors with no atom heavier than tellurium, r²SCAN's split-off energies were typically 5% under the measured ones (in Carrier and Wei, arXiv:cond-mat/0403409), while its gaps are usually too narrow, and its spin splittings have had only one test against measurement (Sakano et al., arXiv:1205.3005)."}, "notes": ["The bands, and so the gap, were made self-consistent with spin–orbit coupling, with no atom moved.", "The remaining notes are on the crystal's structure and ground state.", "r²SCAN puts Cu's and Ag's filled d levels too high, so such a compound's gap is typically 0.6 to 1.1 eV too narrow, and can close."], "caution": "Some of these results are doubtful; see the notes after them.", "values": {"r²SCAN_gap_without_the_coupling_eV": 0.72, "r²SCAN_gap_with_the_coupling_eV": 0.71, "valence_top_at": "Γ", "conduction_bottom_at": "Γ", "valence_spin_splitting_meV": 0, "valence_spin_splitting_coefficient_α_eV_Å": 0.1, "conduction_spin_splitting_meV": 0, "conduction_spin_splitting_coefficient_α_eV_Å": 0.1}, "structure": {"cell": {"a": 6.036, "b": 6.693, "c": 5.977}, "sites": [["Ag", "4a", 0, 0, 0], ["H", "4b", 0.25, 0.0833, 0.4967], ["Se", "4b", 0.25, 0.2224, 0.3065]], "relaxed_in": "r²SCAN", "starting_structure": "a calculated one, made by putting other elements into a structure from the Materials Project or the Crystallography Open Database and relaxing it with the learned potential PET-OMat"}, "ground_state": {"method": "r²SCAN", "program": "dft", "energy_above_hull_meV_per_atom": 12, "magnetic_order": "none"}, "notes_on_the_results": {"notes": ["r²SCAN's gap with the coupling, 0.71 eV, is well under HSE06's with spin–orbit coupling, 1.29, which can make the spin splittings many times too large.", "Without the coupling, neither edge is a threefold level that lies clear of the other bands, so no split-off energy is given.", "Spins at the valence edge: the band's two branches lie within 1 meV of each other. Near Γ they part by 2αk, with a linear coefficient α of 0.10 eV Å along [0 1 0] and next to nothing across it. The spins keep mostly to one axis, along [1 0 0]. Their component along it makes up 97% of their squared length, with each direction of k weighted by its splitting squared. Rashba's pattern makes up 67% of the spins' squared length, with the same weights.", "Spins at the conduction edge: the band's two branches lie within 1 meV of each other. Near Γ they part by 2αk, with a linear coefficient α of 0.10 eV Å along [1 0 0] and next to nothing across it. The spins keep mostly to one axis, along [0 1 0]. Their component along it makes up 100% of their squared length, with each direction of k weighted by its splitting squared. Rashba's pattern makes up 57% of the spins' squared length, with the same weights."]}, "run_times": {"this_property": ["r²SCAN+SOC single point with band energies (6 atoms, 128 k-points, with a search for the band edges over many further k-points): 14 s on 16 vCPUs (Intel Xeon)."]}}